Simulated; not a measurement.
{"formula": "NbMoGaC", "space_group": "P6_3mc", "property": "optical response and colour of a metal", "method": {"name": "r²SCAN", "program": "dft", "known_error": "In our tests on 21 metals, its reflectance near 633 nm missed the measured one by 4 percentage points in the median, but by 19 to 28 in copper, TiN and AuAl₂, and in an earlier test by 38 in VN."}, "notes": ["The spectrum is that of independent particles, without local fields or spin–orbit coupling. The free electrons' damping isn't calculated, but taken as 0.1 eV. The transitions between bands are smeared by 0.1 eV, and their lifetimes, which would smooth peaks and dips, are left out.", "A reflectance is a flat surface's at normal incidence, and the colour is that of its mirror reflection in daylight. They and ε are means over polarisations. The film is free-standing and has that mean ε, and the sunlight is AM1.5G. The sphere is far smaller than the wavelength, and a value for a range is a mean over photon energy. The dip is the lowest clear local minimum from 390 to 750 nm, and its place is only rough.", "The lowest plasmon is taken as the first energy at which ε₁ rises through zero with an ε₂ under 2, or under 5 if that zero is sharp. The strongest peak of energy loss can lie far higher. Over 8 eV ε₁ often grazes zero, so the plasmon can be many eV wide, and another zero could have counted. Its energy hasn't been tested against measurement."], "values": {"unscreened_plasma_energy_of_free_electrons_eV": 4.52, "least_unscreened_plasma_energy_over_polarisations_eV": 2.82, "polarisation_of_plasmon_and_onset": "across c", "lowest_plasmon_eV": 20.45, "interband_onset_eV": null, "reflectance_percent": {"450 nm": 51, "550 nm": 45, "633 nm": 46, "650 nm": 48}, "permittivity_at_633_nm": {"ε1": 5.1, "ε2": 14}, "dip_in_reflectance": {"wavelength_nm": 570, "reflectance_percent": 44}, "interband_ε2": {"0.5 eV": 19, "0.75 eV": 21, "1 eV": 56, "1.25 eV": 38, "1.5 eV": 22, "2 eV": 14, "3 eV": 20, "5 eV": 9.6}, "colour_CIELAB": {"L*": 73, "a*": 2, "b*": -5, "C*": 6}, "sunlight_absorbed_by_an_opaque_piece_percent": 44, "daylight_through_a_10_nm_film_percent": 26, "width_of_hyperbolic_range_eV": 0.0, "absorption_of_a_small_sphere_in_water_um2_per_um3": {"400 to 700 nm": 12, "700 to 1350 nm": 4.8}, "mean_interband_ε2_from_800_to_2500_nm": 33}, "structure": {"cell": {"a": 3.118, "c": 13.154}, "sites": [["Nb", "2b", "1/3", "2/3", 0], ["Mo", "2b", "1/3", "2/3", 0.3215], ["Ga", "2b", "1/3", "2/3", 0.6646], ["C", "2a", 0, 0, 0.4061]], "relaxed_in": "r²SCAN", "starting_structure": "a calculated one from the Open Quantum Materials Database"}, "ground_state": {"method": "r²SCAN", "program": "dft", "energy_above_hull_meV_per_atom": 52, "magnetic_order": "none"}, "notes_on_the_results": {"notes": ["The free electrons' plasma energy is 4.52 eV (5.2 across c and 2.8 along c). The plasmon is given for light polarised across c, where the crystal conducts best. That polarisation's ε₁ first rises through zero at 0.73 eV, but with an ε₂ of 25 that is too damped to count as a plasmon. The lowest zero that is sharp, or has little loss, is the plasmon at 20.45 eV.", "Up to 8 eV, the mean ε₂ of the transitions between bands has local peaks of 56 at 1.0 eV, 22 at 2.8 eV and 13 at 5.8 eV. For light polarised across c, the ε₂ of the transitions between bands is already over 1 at 0.3 eV, the lowest energy that is looked at, so no onset is given. A clear window, in which it stays under 1 just above the plasmon, is looked for only where the plasmon lies under 5 eV.", "Between 0.5 and 5 eV, a small sphere of it in water absorbs with its most prominent peak at 4.72 eV, where its cross-section for each volume is 44 μm² per μm³ and ε is −0.55 + 10i for the polarisation that absorbs most. The sphere's plasmon needs ε₁ near −3.5 and a small ε₂.", "From 5.88 eV to 6.60 eV, ε₁ is negative for one polarisation and positive for another, and that is the widest of several such stretches. But to count as hyperbolic it has to be larger in size than ε₂ in both, and no such range is 0.05 eV wide. Within that stretch it comes nearest at 6.25 eV, where ε is −1.8 + 12i across c and 2.1 + 14i along c."]}, "run_times": {"this_property": ["r²SCAN single point with independent-particle optics (8 atoms, 784 k-points, 101 bands, k·p interpolation between the k-points): 95 s on 4 vCPUs (Intel Xeon)."]}}